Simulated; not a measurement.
{"formula": "Sr2YbNbO6", "space_group": "P2_1/c", "property": "relaxed structure and ground state", "method": {"name": "PBE+D3", "program": "dft", "in_general": "The crystal is relaxed with density functional theory in a plane-wave PAW code, using PBE+D3, with spin. That is PBE, a GGA functional, with the D3(BJ) correction for dispersion forces. DFT starts from a learned potential's guess (PET-MAD or PET-OMat) where that lies near the starting structure, and from the starting structure too where the guess goes far. A few collinear magnetic orders are tried wherever a moment survives, and the relaxation keeps the starting symmetry unless such an order lowers it. All this is at 0 K, for perfectly ordered crystals, without zero-point energy, spin–orbit coupling or a Hubbard U.", "caveats": ["The ground state's runs didn't search the filling of the open d or f shell, so a state of lower energy, perhaps with a gap, may have been missed."]}, "notes": ["Yb's 4f electrons are in the valence. Functionals often place such levels poorly, and we haven't tested PBE+D3 on them."], "caution": "Some of these results are doubtful; see the notes after them.", "values": {"volume_Å3_per_atom": 13.87, "density_g_per_cm3": 6.43, "formation_energy_eV_per_atom": -3.034, "band_gap_eV": 0.0, "magnetic_order": "ferromagnetic", "net_spin_moment_μB_per_formula_unit": 1.0, "largest_atomic_spin_moment_μB": 0.84}, "structure": {"cell": {"a": 5.79, "b": 5.845, "c": 10.016, "beta": 125.09}, "sites": [["Sr", "4e", 0.2574, 0.0357, 0.7496], ["Yb", "2a", 0, 0, 0], ["Nb", "2d", 0.5, 0, 0.5], ["O", "4e", 0.1824, 0.0247, 0.2635], ["O", "4e", 0.2661, 0.7005, 0.0403], ["O", "4e", 0.3486, 0.2249, 0.0458]], "relaxed_in": "PBE+D3", "starting_structure": "a measured one from the Crystallography Open Database", "before_relaxation": {"space_group": "P2_1/c", "cell": {"a": 5.791, "b": 5.822, "c": 10.031, "beta": 125.13}, "sites": [["Sr", "4e", 0.2549, 0.0271, 0.7489], ["Yb", "2a", 0, 0, 0], ["Nb", "2d", 0.5, 0, 0.5], ["O", "4e", 0.192, 0.015, 0.262], ["O", "4e", 0.265, 0.699, 0.035], ["O", "4e", 0.338, 0.227, 0.037]]}}, "measured": ["Measured at 295 K: a = 5.791 Å, b = 5.822 Å, c = 10.031 Å and β = 125.13° (Yang et al., Acta Crystallographica B, 1999; COD 2003132). The relaxed volume is 0.3% larger. In the measured cell, the relaxed fractional coordinates put every atom within 0.09 Å of its measured place."], "notes_on_the_results": {"notes": ["Relaxed Sr₂YbNbO₆: space group P2_1/c, 20 atoms in the primitive cell, 13.87 Å³ per atom, 6.43 g/cm³", "Neighbours: Sr has 8 O at 2.50 to 2.92 Å [2 more O at 3.32 to 3.34 Å]. Yb has 6 O (4 at 2.21 and 2 at 2.22 Å) [YbO₆ octahedron]. Nb has 6 O (4 at 2.00 and 2 at 2.01 Å) [NbO₆ octahedron]. O1 has 1 Nb at 2.00 Å, 1 Yb at 2.21 Å and 2 Sr at 2.50 and 2.62 Å. O2 has 1 Nb at 2.00 Å, 1 Yb at 2.21 Å and 3 Sr (1 at 2.53, 1 at 2.78 and 1 at 2.90 Å). O3 has 1 Nb at 2.01 Å, 1 Yb at 2.22 Å and 3 Sr (1 at 2.52, 1 at 2.76 and 1 at 2.92 Å). The shortest Sr–Yb distance is 3.40 Å and Sr–Nb 3.40 Å.", "Formation energy: −3.034 eV per atom, from fcc Sr (space group Fm-3m), fcc Yb (space group Fm-3m), bcc Nb (space group Im-3m) and O₂ molecules.", "Magnetism: undecided, since the lowest states are too close to rank with confidence. One has opposed spins and no net moment, and the results here are for another, which is ferromagnetic, with a net moment of 1.00 μB per formula unit (μ₀M = 0.084 T). The moments within atomic spheres, whose radii are about 0.4 of each atom's shortest bond and so grow with it, are Yb 0.84 μB.", "This is the lowest state found from nine collinear starts. On the structure relaxed from parallel spins, rougher runs with fewer k-points give the states these energies in meV per Yb, by the share of Yb–Yb pairs that are opposed: parallel, 0; 1/3 at 5.80 Å, half at 5.81 Å and none at 5.85 Å, +1.9; 2/3 at 5.80 Å, all at 5.81 Å and none at 5.85 Å, +2.1; 2/3 at 5.80 Å, half at 5.81 Å and none at 5.85 Å, +2.9; all at 5.80 Å, none at 5.81 Å and none at 5.85 Å, +3.7. With the full k-points, and relaxed only where that promised a gain, the best other state of short period lies 2.0 meV per Yb higher. An order that turns over less often, as with two layers up and two down, or unevenly, as with one spin in four, lies closer to parallel spins, at +1.9 meV per Yb with the full k-points, but isn't counted as the best other state. The list leaves out further states, from +3.4 up.", "Band gap (PBE+D3): none, or under 0.05 eV, as the valence and conduction bands touch or nearly do. The density of states at the Fermi level, averaged over about 0.1 eV, is 0.54 per eV per atom. Its spin polarisation is 100%, in favour of the minority spin. It is a half-metal: the majority spin has a gap of 3.04 eV, with the Fermi level 0.39 eV above the gap's lower edge."]}, "run_times": {"this_calculation": ["PBE+D3 single point, 4 runs (20 atoms): from 19 s (72 k-points, light settings) to 2.1 min (64 k-points, spin-polarised, light settings) on 4 vCPUs (Intel Xeon), summing to 6.4 min.", "PBE+D3 single point, 11 runs (spin-polarised): from 54 s (40 atoms, 32 k-points, light settings) to 4.0 min (20 atoms, 336 k-points) on 16 vCPUs, summing to 27 min.", "PBE+D3 relaxation (20 atoms, 150 k-points, spin-polarised, 6 steps): 1.9 min on 16 vCPUs (AMD EPYC).", "PBE+D3 single point with band energies, 2 runs (20 atoms, 336 k-points, spin-polarised): 2.3 min (bands at 241 k-points) and 3.3 min (bands at 5 k-points) on 16 vCPUs.", "s-dftd3, D3 dispersion energies at several volumes (20 atoms): 1 s on 4 vCPUs (AMD EPYC).", "Together these used 9.6 vCPU-hours."]}}